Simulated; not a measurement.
{"formula": "Sc2CHF", "space_group": "P3m1", "property": "refractive index and optical absorption", "method": {"name": "r²SCAN by independent particles, moved to HSE06's gap, without excitons, local fields, phonons or spin–orbit coupling", "program": "dft", "known_error": "In our tests on 54 crystals with direct gaps over 1.2 eV, it missed the refractive index measured below the gap by 3% on average, while Abbe numbers were about a quarter too high, and absorption near the edge was often only half the measured."}, "notes": ["The onsets share the error of HSE06's gap. In our tests on 150 semiconductors to which it gave 1 to 4 eV, HSE06 missed the measured gap by 0.3 eV on average, and was up to about 1 eV too narrow in ionic ones.", "The remaining notes are on the crystal's structure and ground state.", "The gap in r²SCAN is typically 20 to 30% too narrow, by our tests."], "values": {"refractive_index_at_long_wavelengths": 2.76, "electronic_permittivity": 7.62, "refractive_index_at_589_nm": 3.38, "refractive_index_at_589_nm_by_polarisation": {"across c": 3.6, "along c": 2.88}, "birefringence_at_long_wavelengths": 0.256, "birefringence_at_589_nm": 0.716, "abbe_number": null, "onset_of_direct_absorption_at_1_per_μm_eV": 2.31, "onset_above_band_gap_eV": 0.37, "onset_of_direct_absorption_at_10_per_μm_eV": 2.32, "direct_absorption_at_589_nm_per_μm": 0, "efficiency_of_an_ideal_solar_cell_0.5_μm_thick_by_direct_absorption_percent": 13.2}, "structure": {"cell": {"a": 3.345, "c": 5.93}, "sites": [["Sc", "1a", 0, 0, 0], ["Sc", "1b", "1/3", "2/3", 0.4206], ["C", "1c", "2/3", "1/3", 0.2035], ["H", "1a", 0, 0, 0.5545], ["F", "1b", "1/3", "2/3", 0.8056]], "relaxed_in": "r²SCAN", "starting_structure": "a calculated one from the Open Quantum Materials Database"}, "ground_state": {"method": "r²SCAN", "program": "dft", "energy_above_hull_meV_per_atom": 25, "magnetic_order": "none"}, "notes_on_the_results": {"notes": ["Every transition is moved up by 0.62 eV, which makes the least direct gap 2.31 eV, as in HSE06. The band gap in HSE06 is 1.94 eV, and without phonons nothing is absorbed between the two.", "The transition across r²SCAN's least direct gap, at L, is weak: its Kane energy 2|p|²/m is 0.81 eV, as a mean over polarisations (1.2 across c and 0.00 along c). No transition at that point up to 3.0 eV higher has a mean Kane energy of 1 eV. But absorption is strong just above that gap, so the transition across the least direct gap doesn't describe the edge.", "Some polarisation reaches 1 per μm at 2.31 eV, and at 2.72 eV all of them do, a spread of 0.40 eV. By axis, it is first reached at 2.31 eV across c and 2.72 eV along c.", "Up to 9 eV, the mean ε₂, smoothed by 0.1 eV, has 5 peaks, of which the lowest in energy and the most prominent are 9.1 at 3.3 eV, 6.9 at 3.9 eV, 9.5 at 5.5 eV and 5.9 at 8.1 eV.", "The mean index rises by 0.1661 from 656 to 486 nm, for an Abbe number of 14.4, which doesn't count, since the crystal absorbs at or near those wavelengths.", "Sunlight (AM1.5G) offers 15.9 mA/cm² above the band gap of 1.94 eV, of which a film 500 nm thick on a mirror, with no reflection at its front, absorbs 8.8 by direct transitions. With only the radiative loss of a perfect absorber with that gap, a film's efficiency would be 13.2%. With so indirect a gap a real film also absorbs with a phonon's help, as silicon does, and could be far more efficient."]}, "run_times": {"this_property": ["HSE06 single point with band energies (5 atoms, 288 k-points, bands at 3 k-points): 11 s on 16 vCPUs (Intel Xeon).", "r²SCAN single point with independent-particle optics (5 atoms, 375 k-points, 42 bands, k·p interpolation between the k-points): 20 s on 4 vCPUs (Intel Xeon).", "r²SCAN single point with independent-particle optics (5 atoms, 375 k-points, 1 k-point for the optics, 18 empty bands): 7 s on 4 vCPUs (Intel Xeon).", "Together these used 4.7 vCPU-minutes."]}}